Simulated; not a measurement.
{"formula": "KY3F10", "space_group": "Fm-3m", "property": "point defect", "of": {"defect": "interstitial Y"}, "method": {"name": "r²SCAN supercell at one k-point, searched from several starting structures in PBEsol, corrected for its size, and set against HSE06's band edges", "program": "VASP 6.6.1, with our DFT code for the band edges and the permittivity, and pydefect 0.10.1 for the correction"}, "notes": ["Charges from +3 to −1 were calculated, in a supercell of 112 atoms whose images lie 11.5 Å apart. There, at one mean-value k-point, away from Γ, VASP relaxed twelve defect structures with PBEsol, and then, with r²SCAN, the best at each charge that the defect held. A relaxation stops, often at its first step in the second functional, once it is predicted to gain under 4 meV more in the first or 8 meV in the second, and that gain is counted. One that runs out of steps may have up to 50 meV left. The size correction (after Kumagai and Oba) uses a static permittivity of 9.4.", "The remaining notes are on the crystal's structure and ground state.", "The gap of a halide in r²SCAN is typically 25 to 35% too narrow, by our tests."], "structure": {"cell": {"a": 11.54}, "sites": [["K", "8c", 0.25, 0.25, 0.25], ["Y", "24e", 0.2599, 0, 0], ["F", "32f", 0.3879, 0.3879, 0.3879], ["F", "48h", 0, 0.1659, 0.1659]], "relaxed_in": "r²SCAN", "starting_structure": "a measured one from the Crystallography Open Database"}, "values": {"host_band_gap_eV": 9.16, "stable_charges": [3, 2, 1, 0, -1], "transition_levels": [{"charges": "+3/+2", "above_valence_band_eV": 6.47, "below_conduction_band_eV": 2.69}, {"charges": "+2/+1", "above_valence_band_eV": 6.95, "below_conduction_band_eV": 2.21}, {"charges": "+1/0", "above_valence_band_eV": 8.21, "below_conduction_band_eV": 0.96}, {"charges": "0/-1", "above_valence_band_eV": 8.81, "below_conduction_band_eV": 0.36}], "formation_energy_with_fermi_level_at_valence_band_top_eV": {"+3": -16.97, "+2": -10.49, "+1": -3.54, "0": 4.66, "-1": 13.47}, "formation_energy_with_fermi_level_in_mid_gap_eV": -3.22, "growth_for_these_energies": {"favours_the_defect": "most", "chemical_potentials_from_elements_at_0_K_eV": {"Y": 0.0}, "in_equilibrium_with": ["elemental Y"]}, "opposite_growth": {"chemical_potentials_from_elements_at_0_K_eV": {"Y": -14.7}, "in_equilibrium_with": ["F₂ gas at 1000 K and 1 bar", "solid KY₂F₇ from the Materials Project"], "adds_to_formation_energy_eV": 14.7}, "unpaired_electrons": {"+3": 0, "+2": 1, "+1": 2, "0": 1, "-1": 0}, "capture_of_a_carrier": {"charge_before": 2, "captures": "hole", "zero_phonon_line_eV": 6.47, "relaxation_energy_eV": 1.32, "mean_phonon_energy_meV": 46, "huang_rhys_factor": 28.4, "classical_barrier_to_nonradiative_capture_eV": 5.06, "emission_peak_if_radiative_eV": 5.16, "emission_width_at_300_K_eV": 0.69}}, "ground_state": {"method": "r²SCAN", "program": "our DFT code", "energy_above_hull_meV_per_atom": 0, "magnetic_order": "none"}, "notes_on_the_results": {"notes": ["Aligned by the mean electrostatic potential, HSE06's valence-band top lies 1.06 eV below r²SCAN's, and its conduction-band bottom 0.46 eV above r²SCAN's, whose gap is 7.64 eV with the supercell's settings. Unless it is said below, a deep level stays put while those edges move, so its depth changes by that edge's shift.", "At a charge of +3, it has 12 F at 2.47 Å. At a charge of +2, with one unpaired electron and 55% of the atoms' spin on one Y, it has 12 F at 2.48 to 2.59 Å. At a charge of +1, with two unpaired electrons and 53% of the atoms' spin on one Y, it has 12 F at 2.62 Å and 6 Y at 3.12 Å. At a charge of 0, with one unpaired electron and 50% of the atoms' spin on one Y, it has 12 F at 2.55 to 2.75 Å and 6 Y at 3.09 Å. At a charge of −1, it has 12 F at 2.72 Å and 6 Y at 3.07 Å.", "At a charge of +2 the defect can capture a hole from the valence-band top, which frees 6.47 eV. The atoms then move, by 2.1 amu^½ Å in mass-weighted distance, and give 1.32 eV to phonons, so the emission peaks at 5.16 eV. Of that relaxation, 0.55 eV is the correction for the cell's size, mostly for the ions' polarisation beyond it. The motion and its forces are only those within the cell. By the forces that set off that motion, the phonons' mean energy is 46 meV, and so the Huang–Rhys factor is 28. That makes the band 0.58 eV wide at half its height in the cold, and 0.69 eV at 300 K. The two states' parabolas cross 5.1 eV up, which is the classical barrier to capture without light. Any error in HSE06's gap passes into these energies. Stiff modes rule the phonons' mean energy, so the Huang–Rhys factor is a lower bound. The hole is taken from its band's edge, though by this method it first traps itself in this crystal, by 1.94 eV, which would lower the zero-phonon line by as much. In our tests in GaN, this method's emission peaks were 0.15 to 0.9 eV too low.", "F₂ is taken as no richer than at 1000 K and 1 bar, and all else is at 0 K. With the Fermi level less than 5.66 eV above the valence-band top its energy is below zero, so it would form until it had pushed the Fermi level back.", "The size correction reaches 1.9 eV, so the energy at a charge of +3 is less sure. The level (0/−1) lies inside r²SCAN's own conduction band, and would leave the gap if it moved with that edge to HSE06's. By this method, the last electron at a charge of −1 is bound hardly more deeply, if at all, than one that traps itself in the perfect crystal, which gains 1.15 eV with its self-interaction avoided. So it may belong or pass to the host, and that charge may not be stable. Each charge's spin was chosen at a k-point that splits degenerate levels, and in PBEsol unless another came close there, so a higher one may be the true one. Only its likeliest places were calculated, so a lower one may have been missed. Only the nearest neighbours are listed, so longer bonds may be left out. Where Y has a partly filled d shell, its levels are less sure, since r²SCAN misplaces such a shell. HSE06 often makes so wide a gap too narrow, by a few tenths of an eV or, in the widest, by over 2 eV, so levels may lie further from one edge or both than is given, and one just inside the true gap may be missed. The edges' error also passes into the formation energies of charged states, and of those with a shallow or localised carrier."], "on_the_method": {"known_error": "This sort of defect wasn't checked systematically, but donors' levels deeper than 0.1 eV were 0.4 eV from measured ones on average, and anion vacancies' 0.6 eV; formation energies were 0.5 eV off for Schottky and Frenkel pairs, nearly all in halides, and a like calculation of neutral oxygen vacancies was 0.8 eV off."}}, "run_times": {"this_property": ["Our DFT code, r²SCAN single point (28 atoms, 3×3×3 k-mesh): 7 s on 4 vCPUs (AMD EPYC).", "Our DFT code, HSE06 single point (28 atoms, 16 k-points): 31 s on 16 vCPUs (AMD EPYC).", "Our DFT code, r²SCAN single point with band energies (28 atoms, 4×4×4 k-mesh, bands at 4 k-points): 10 s on 4 vCPUs (AMD EPYC).", "Our DFT code, r²SCAN DFPT Γ-point phonons, permittivity and Born charges with their ground state (28 atoms, 3×3×3 k-mesh, further k-points of its own for the field's response): 38 s on 16 vCPUs (AMD EPYC).", "pydefect, finite-size charge corrections, 17 runs: 2 to 4 s each on 4 vCPUs, summing to 43 s.", "Its runs, timed or not, include those on the perfect crystal, and any on an element, but not those behind its hull of competing phases."]}}